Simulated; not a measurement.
{"property": "charge levels of a point defect", "host": "crystalline InGaZnO₄, with Ga and Zn ordered in rows", "formula": "InGaZnO4", "space_group": "P2/m", "defect": "Si on a site of Ga", "symbol": "Si_Ga", "method": "The defects' values and the gaps are calculated by DFT, and not measured. The main ones are the hybrid HSE06's, with PBE0's and r²SCAN's beside them where those were obtained. The program is the DFT code, a plane-wave PAW code, at 420 eV, with one mean-value k-point in each supercell. In every functional the cell is held at r²SCAN's lattice, and the host's sites and the distances between them are r²SCAN's. At each charge r²SCAN relaxed many starts in the small cell (sites, bonds made or broken, spins and random moves), and the best of those in the main cell. HSE06 then relaxed the best few at the charges that might be stable, with further starts where a carrier might settle on one atom. PBE0, whose gap is wider, relaxed HSE06's lowest states again. Charged cells have Kumagai and Oba's correction (Phys. Rev. B 89, 195205), by our own code, with the static permittivity. Band edges are the perfect crystal's in the same functional, a hybrid's from a coarse mesh plus r²SCAN's change to a fine one, and they aren't shifted to the measured gap. As a check of the size, r²SCAN's lowest structures were relaxed again in the large cell. There is no spin–orbit coupling, dispersion term or vibrational energy. Each run's spin is collinear and fixed. Open shells with no net spin were tried only on dangling bonds in a covalent crystal, or where some moments had turned over by themselves. Holes on separate anions were mostly tried only with parallel spins, so their net spin is undecided.", "known_error": "Against 60 measured levels of pairs, most of them in Si and none a deep one in an oxide, this method's HSE06 missed by 0.09 eV on average and by at most 0.42, so close levels or spins may be in the wrong order, and 14 of the 60 came out metastable or at or beyond a band's edge. Against 18 measured binding energies HSE06 missed by 0.21 eV on average and by at most 0.74, nearly always binding too strongly. Other functionals' values weren't checked against measurements. Levels in wide-gap oxides and nitrides are probably less sure, since they move with the share of exact exchange. The large cell moved about 95% of r²SCAN's levels and bindings by 0.09 eV or less, though it tends to move a layered host's further. Searching 61 defects again, with three times the random moves, found a lower state in HSE06 for 5 of them, by 0.2 to 0.5 eV, and at 7 of 183 stable charges.", "definitions": "Each charge has the lowest sites, shape and spin that were found for it, so a level may join states on unlike sites. Levels are thermodynamic. Stable charges, structures and unlabelled values are HSE06's. A level at or just beyond an edge is of a localised state, and may lie inside the real gap, above all where HSE06's is too narrow. Another functional's values are for the same charges, from its own valence band, and may lie outside its own gap. They're left out where no such state was obtained in it, or its lowest isn't counted. A state isn't counted if a carrier has over 30% of its weight spread on the far half of the atoms, so shallow, hydrogen-like levels are missing, and such a donor or acceptor shows as charged across the gap. Nor is one in which the host breaks down at an extreme charge, by joining its anions with more holes than the parts bring or by further atoms leaving their sites, though most that have a milder charge's shape do count, as do most pairs with v_O at +2. Such states weren't searched in full. A state's energy is its cell's less the perfect cell's, with its electrons exchanged at the valence band's top and no reservoir for its atoms. Its nearest atoms are in Å from its middle. An atom's moment is the spin in its share of the cell, which can be a neighbour's dangling bond's. A small v is a vacancy.", "notes_with_values_in_HSE06_unless_they_name_another_method": [], "band_gap_eV": {"HSE06": 2.98, "PBE0": 3.68, "r2SCAN": 1.78}, "stable_charges_in_HSE06": [1], "charge_transition_levels": [], "states": [{"method": "HSE06", "charge": 1, "stable_for_fermi_levels_eV": [0.0, 2.98], "net_spin_μB": 0, "structure": "One Si lies 0.30 Å from a 5-fold site of Ga, with 4 O at 1.63 to 1.67 Å.", "energy_eV": {"HSE06": 3142.401}, "of_which_Kumagai_Oba_correction_eV": 0.107, "nearest_atoms": ["Si 0.00 0.00 0.00", "O 1.38 0.79 -0.38", "O 0.03 -1.62 -0.40", "O -1.38 0.83 -0.40", "O -0.03 -0.02 1.67", "O 0.04 0.02 -2.65"]}], "search": {"charges_tried": [-1, 0, 1], "r2SCAN_relaxations_in_the_small_cell": 171, "r2SCAN_relaxations_in_the_main_cell": 3, "HSE06_relaxations": 1}, "host_crystal": {"lattice": "relaxed in r²SCAN", "primitive_cell_Å": ["6.6339 0.0247 0.0277", "-1.6478 2.8541 0.0000", "1.6985 0.9806 8.6079"], "atoms_Å": ["Ga 1.6543 2.8578 0.0470", "In 1.6927 2.8800 5.5759", "Ga 0.0327 1.9216 2.4968", "O 1.6350 2.8467 2.2002", "O 0.0520 1.9327 0.3436", "O 6.6606 1.9428 4.4664", "O 5.0066 0.9878 6.7130", "Zn 1.6929 0.9774 8.5639", "In 5.0097 2.8923 5.5897", "Zn 3.3403 1.9285 2.5878", "O 5.0529 2.9173 2.3209", "O 3.2680 1.8868 0.2505", "O 3.3670 1.9440 4.5695", "O 1.6662 0.9620 6.5822"], "static_permittivity_in_r2SCAN_xx_yy_zz": [9.2, 9.1, 17.2], "supercells": {"small": {"atoms": 84, "nearest_image_Å": 9.9}, "main": {"atoms": 168, "nearest_image_Å": 13.2, "matrix": [[-2, -3, 1], [0, 3, -1], [-1, -3, -1]], "k_point": [0.147, 0.187, -0.292]}, "large": {"atoms": 336, "nearest_image_Å": 17.3}}}, "run_times": ["search of many r²SCAN relaxations, four at a time, in the small cell, 3 runs (84 atoms): 658 to 1,475 s each on 16 vCPUs (AMD EPYC).", "r²SCAN relaxation, in the main cell, 4 runs: 69 to 147 s each on 8 vCPUs (AMD EPYC).", "HSE06 band edges, in the primitive cell (14 atoms): 20 s on 32 vCPUs (AMD EPYC).", "r²SCAN band edges, in the primitive cell, 2 runs (14 atoms): 8 to 75 s each on 32 vCPUs (AMD EPYC).", "HSE06 relaxation, in the main cell, 2 runs: 7 s each on one H100.", "r²SCAN relaxation, in the large cell: 64 s on 32 vCPUs (AMD EPYC).", "r²SCAN relaxation, in the large cell: 7 s on one H100.", "PBE0 relaxation, in the main cell, 2 runs: 6 to 7 s each on one H100.", "PBE0 band edges, in the primitive cell (14 atoms): 19 s on 32 vCPUs (AMD EPYC)."]}